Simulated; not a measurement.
{"formula": "Cs2LiGdBr6", "space_group": "Fm-3m", "property": "refractive index and optical absorption", "method": {"name": "r²SCAN+rVV10 by independent particles, moved to HSE06's gap, without excitons, local fields, phonons or spin–orbit coupling", "program": "dft", "known_error": "We have no test on magnets, and in our tests on 54 other crystals with direct gaps over 1.2 eV, it missed the refractive index measured below the gap by 3% on average."}, "notes": ["In a magnet one shift for all transitions is crude, and those within an ion's own shell, which colour many such crystals, are missing. r²SCAN+rVV10 misplaces the f levels of Gd, so the transitions from or to them are unreliable.", "The onsets rest on HSE06's gap, which is too narrow in such halides, and leave out excitons, which lower a real edge and so take back part of that error. In our tests on five, that gap lay from 1.5 eV under the measured edge of absorption to 0.3 above it.", "The remaining notes are on the crystal's structure and ground state.", "The gap of a halide in r²SCAN+rVV10 is typically 25 to 35% too narrow, by our tests.", "r²SCAN+rVV10 can choose the wrong magnetic order, or give one to a crystal that really has none."], "caution": "The crystal's structure or ground state is in some doubt; see the notes after the results.", "values": {"refractive_index_at_long_wavelengths": 1.76, "electronic_permittivity": 3.09, "refractive_index_at_589_nm": 1.79, "abbe_number": 40, "onset_of_direct_absorption_at_1_per_μm_eV": 5.16, "onset_above_band_gap_eV": 0.07, "onset_of_direct_absorption_at_10_per_μm_eV": 6.29, "direct_absorption_at_589_nm_per_μm": 0, "efficiency_of_an_ideal_solar_cell_0.5_μm_thick_by_direct_absorption_percent": 0.0}, "structure": {"cell": {"a": 11.004}, "sites": [["Cs", "8c", 0.25, 0.25, 0.25], ["Li", "4a", 0, 0, 0], ["Gd", "4b", 0.5, 0.5, 0.5], ["Br", "24e", 0.2457, 0, 0]], "relaxed_in": "r²SCAN+rVV10", "starting_structure": "a calculated one from the Open Quantum Materials Database"}, "ground_state": {"method": "r²SCAN+rVV10", "program": "dft", "energy_above_hull_meV_per_atom": 0, "magnetic_order": "ferromagnetic", "kind_of_order_is_decided_in_this_method": false}, "notes_on_the_results": {"notes": ["Every transition is moved up by 1.63 eV, which makes the least direct gap 5.08 eV, as in HSE06. That is also its band gap.", "The transition across r²SCAN+rVV10's least direct gap, at Γ, is forbidden or nearly so: its Kane energy 2|p|²/m is under 0.01 eV. The first transition at that point whose mean Kane energy is 1 eV or more lies 1.08 eV higher.", "Up to 12 eV, the mean ε₂, smoothed by 0.1 eV, has peaks of 0.29 at 5.6 eV, 2.4 at 6.6 eV, 3.0 at 7.5 eV and 5.2 at 9.4 eV.", "The remaining notes are on the crystal's structure and ground state.", "The magnetic order is undecided, since the lowest states are too close to rank with confidence. The spins lie 7.8 Å or more apart and hardly couple, so they would be paramagnetic at all but the lowest temperatures."]}, "run_times": {"this_property": ["HSE06 single point with band energies (10 atoms, 16 k-points, bands at 2 k-points, spin-polarised): 31 s on 16 vCPUs (Intel Xeon).", "r²SCAN+rVV10 single point with independent-particle optics (10 atoms, 128 k-points, 114 bands, k·p interpolation between the k-points, spin-polarised): 65 s on 4 vCPUs (Intel Xeon).", "r²SCAN+rVV10 single point with independent-particle optics (10 atoms, 128 k-points, 1 k-point for the optics, 36 empty bands, spin-polarised): 62 s on 4 vCPUs (Intel Xeon).", "Together these used 17 vCPU-minutes."]}}